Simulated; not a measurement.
{"formula": "Mg2Cu", "space_group": "Fddd", "property": "Bader charges", "method": {"name": "r²SCAN, with Bader's analysis of the density", "program": "our DFT code", "known_error": "In our tests on over 100 crystals, our DFT code's and VASP's mean charges of an element differed by 0.01 e in the median, and by about 0.3 e at most, in perchlorates, where our DFT code's match a calculation with all the electrons."}, "notes": ["Sites are numbered by element in the order of the structure's list, and are given only where an element's atoms differ by 0.05 e or more.", "A Bader charge is not an oxidation state: in a salt it's usually smaller, and in an alloy it also counts how the atoms share the space.", "Our own script averages the atoms' charges, and gives any maximum of the density on a bond between two like atoms of a non-metal or metalloid to those atoms.", "Electrons between the atoms, as in an electride, count as an atom's unless the density has a maximum there."], "values": {"mean_charges_e": {"Mg": 1.33, "Cu": -2.67}, "charges_of_unlike_sites_e": {"Mg1": 1.37, "Mg2": 1.3}, "mean_basin_volumes_Å3": {"Mg": 8.7, "Cu": 35.8}}, "structure": {"origin_choice": 2, "cell": {"a": 5.199, "b": 8.986, "c": 18.229}, "sites": [["Mg", "16f", 0.125, 0.2903, 0.125], ["Mg", "16g", 0.125, 0.125, 0.5413], ["Cu", "16g", 0.125, 0.125, 0.2516]], "relaxed_in": "r²SCAN", "starting_structure": "a measured one from the Crystallography Open Database"}, "ground_state": {"method": "r²SCAN", "program": "our DFT code", "energy_above_hull_meV_per_atom": 0, "magnetic_order": "none"}, "run_times": {"this_property": ["Our DFT code, r²SCAN single point with Bader charges (12 atoms, 448 k-points): 10 s on 16 vCPUs (AMD EPYC)."]}}